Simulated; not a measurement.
{"material": "amorphous Sb₄₉Si₁₁Te₄₀", "family": "selector and phase-change alloys", "design": {"base": "Sb", "second": "Si", "second_percent": 11, "third": "Te", "third_percent": 40, "fourth": null, "fourth_percent": 0}, "nominal_atomic_percent": {"Sb": 49.0, "Si": 11.0, "Te": 40.0}, "method": "One cell of this glass, which learned potentials quenched from the melt and DFT then relaxed. One cell's values scatter about the glass's. The melts were cooled under a load, which was chosen to bring six trial glasses near their measured densities. So fast a quench leaves more disorder than a real glass has, and the composition may really crystallise or unmix. VASP then calculated the cells in r²SCAN+rVV10 at one k-point, without spin. A cell counts as relaxed if no force is over 0.15 eV/Å. A learned potential proposes how the ions follow a strain or a field, and directions in which it slides are pinned. That can leave one cell's modulus a fifth too high. The moduli are Voigt's averages, an upper bound. Neighbours are counted within 0.4 Å of the sum of their covalent radii but not across four-membered rings, and their means are over the atoms. The mean bond length averages each kind of bond's median. The formation energy is from the elements' crystals and molecules, whose runs had their own cutoff and k-meshes, with no correction. The electrons' responses are plain r²SCAN's. The spectrum is of independent electrons on a finer mesh, with the empty bands raised by HSE06's shift. Tauc's line is fitted where α is 100,000 to 400,000 per cm. The index is at 1550 nm, from that spectrum alone. The index leaves out the defects' absorption, below the Tauc gap or under 0.25 eV in r²SCAN. A nearly gapless cell's index can be a fifth from the others'.", "check_against_measurements": {"summary": "Against measurements on chalcogenide films and glasses, this method's mean error, and its root-mean-square error in a change, were: density 3% low and 4% (32 cases, and 1 with no value); Young's modulus 14% low and 20% (32 cases); index 7% high and 11% (18 cases); dielectric constant κ 4% high and 24% (8 cases, and 2 with no value); Tauc gap 22% low and 29% (27 cases). Over amorphous materials of all sorts, they were 1% high and 2% for 50 bond lengths, and 1% high and 13% for 53 coordination numbers. Between like materials the Tauc gap did no better than predicting no change. There were too few cases to judge dielectric constant κ. No formation energy or thermal conductivity was compared.", "properties": {"density": {"bar": "met", "least_change_taken_as_resolved": "10%"}, "Young's modulus": {"bar": "missed, with an error in a change of 20%, against a bar of 13% and 44% for predicting no change", "least_change_taken_as_resolved": "22%"}, "refractive index": {"bar": "missed, with an error in a change of 11%, against a bar of 3.5% and 22% for predicting no change", "least_change_taken_as_resolved": "13%"}, "mean bond length": {"bar": "missed, with an error in a change of 2.7% among films, against a bar of 2% and 22% for predicting no change", "least_change_taken_as_resolved": "4%"}, "mean coordination number": {"bar": "missed, with an error in a change of 13% (15% among films), against a bar of 10% and 69% for predicting no change", "least_change_taken_as_resolved": "17%"}}, "failed": {"Tauc gap, between like materials": "an error in a change of 29%, against a bar of 9% and 24% for predicting no change"}}, "atoms_in_the_cell": {"Sb": 50, "Si": 11, "Te": 41}, "density_g_per_cm3": 5.618, "youngs_modulus_gpa": 25.891, "mean_coordination": 2.843, "mean_bond_length_angstrom": 2.805, "formation_energy_ev_per_atom": 0.059, "refractive_index": 4.734, "tauc_gap_ev": 0.516, "bulk_modulus_gpa": 20.295, "shear_modulus_gpa": 10.056, "hse06_gap_between_levels_at_gamma_ev": 0.329, "failures": ["It gave no response to a field. Its gap in r²SCAN is under 0.25 eV, which is too narrow for a finite field."], "structure_from_the_learned_potential": {"cubic_cell_side_angstrom": 14.949, "positions_angstrom": {"Sb": [[6.843, 3.539, 13.842], [7.152, 2.673, 8.978], [12.931, 5.111, 11.782], [10.051, 13.045, 13.509], [13.344, 5.1, 3.603], [5.902, 14.294, 14.737], [5.076, 0.224, 12.127], [11.689, 14.273, 1.91], [11.797, 10.124, 3.606], [9.483, 5.392, 9.675], [8.131, 8.731, 11.468], [8.333, 10.88, 4.543], [12.046, 2.502, 2.87], [14.553, 3.034, 9.917], [12.342, 0.754, 5.798], [4.093, 7.886, 6.113], [0.913, 6.14, 8.702], [0.435, 10.371, 7.137], [8.79, 0.592, 7.567], [0.454, 1.571, 12.246], [1.094, 1.355, 8.119], [9.702, 3.503, 4.352], [12.077, 1.603, 9.997], [14.477, 14.196, 6.982], [10.055, 7.38, 2.307], [14.506, 10.543, 9.874], [8.345, 12.466, 2.163], [14.192, 9.116, 2.274], [7.639, 1.513, 11.557], [2.134, 11.142, 10.913], [9.009, 11.774, 9.719], [10.761, 8.008, 10.233], [13.623, 13.308, 9.578], [10.423, 13.476, 5.882], [12.942, 12.747, 4.08], [10.518, 3.508, 11.577], [3.101, 6.128, 4.035], [10.816, 11.546, 0.987], [5.38, 1.971, 5.386], [7.493, 1.559, 0.967], [11.17, 3.695, 0.412], [0.671, 12.506, 0.65], [4.738, 13.598, 8.982], [14.049, 0.21, 0.591], [5.87, 5.245, 3.108], [6.982, 10.521, 0.489], [8.757, 4.704, 1.886], [5.46, 11.524, 5.186], [13.018, 8.886, 6.371], [2.162, 9.524, 13.449]], "Si": [[2.982, 5.892, 11.997], [7.492, 12.453, 13.718], [6.873, 8.428, 9.154], [3.124, 9.156, 9.59], [8.39, 7.016, 5.557], [3.255, 5.592, 14.338], [4.521, 2.641, 12.941], [4.208, 7.522, 10.885], [3.748, 14.848, 4.958], [1.212, 2.929, 4.604], [1.982, 8.358, 7.692]], "Te": [[5.026, 8.812, 12.875], [10.013, 1.208, 14.461], [1.537, 0.531, 3.861], [0.003, 7.581, 4.733], [10.985, 11.101, 11.719], [0.725, 6.91, 11.506], [11.892, 7.541, 12.775], [9.244, 8.891, 14.776], [13.146, 6.612, 8.343], [7.982, 5.952, 11.99], [3.373, 11.557, 0.041], [2.763, 3.117, 14.697], [14.08, 10.573, 14.33], [0.776, 4.11, 2.434], [7.067, 13.181, 7.382], [4.89, 2.608, 2.62], [1.546, 14.444, 10.276], [5.534, 6.294, 9.077], [7.042, 4.978, 6.017], [4.656, 1.453, 8.505], [13.346, 14.624, 12.87], [14.004, 3.713, 13.977], [1.907, 7.21, 0.666], [5.688, 5.931, 0.139], [12.729, 6.681, 1.179], [3.46, 3.695, 10.855], [8.711, 8.696, 7.435], [11.05, 2.648, 7.557], [3.614, 9.653, 3.971], [8.309, 0.903, 4.566], [5.19, 10.237, 8.507], [4.929, 13.469, 3.208], [3.128, 3.945, 5.955], [2.956, 13.235, 6.759], [14.305, 3.486, 6.153], [7.353, 8.283, 3.599], [11.506, 11.816, 7.913], [0.707, 11.746, 3.354], [10.825, 6.447, 5.221], [9.518, 14.496, 10.501], [6.554, 11.941, 11.463]]}}, "structure_relaxed_by_dft": {"cubic_cell_side_angstrom": 15.091, "positions_angstrom": {"Sb": [[6.914, 3.493, 13.912], [7.329, 2.681, 9.267], [13.011, 5.195, 11.836], [10.089, 13.259, 13.479], [13.475, 5.066, 3.456], [5.848, 14.318, 14.832], [5.134, 0.153, 12.229], [11.893, 14.265, 2.537], [11.873, 10.207, 3.322], [9.513, 5.509, 9.878], [8.183, 8.83, 11.599], [8.348, 10.911, 4.496], [12.104, 2.646, 2.516], [14.65, 3.135, 10.01], [12.46, 0.731, 5.87], [4.212, 7.966, 6.128], [0.964, 6.204, 8.657], [0.538, 10.495, 7.252], [8.901, 0.533, 7.726], [0.294, 1.877, 12.557], [1.111, 1.272, 8.375], [9.622, 3.603, 4.501], [12.207, 1.671, 10.062], [14.482, 14.352, 7.264], [10.078, 7.265, 2.215], [14.707, 10.655, 10.0], [8.522, 12.518, 2.127], [14.32, 9.161, 2.166], [7.715, 1.462, 11.828], [2.238, 11.224, 11.003], [9.315, 11.818, 9.761], [10.897, 8.17, 10.424], [13.728, 13.403, 9.9], [10.526, 13.609, 6.028], [13.343, 12.49, 4.368], [10.64, 3.54, 11.638], [3.074, 6.189, 4.16], [11.143, 11.876, 1.021], [5.371, 2.108, 5.426], [7.295, 1.482, 0.915], [10.917, 3.651, 0.176], [0.757, 12.695, 0.414], [4.97, 13.716, 9.033], [13.947, 0.726, 1.152], [5.61, 5.311, 2.927], [7.163, 10.617, 0.458], [8.721, 4.616, 1.859], [5.495, 11.592, 5.149], [13.305, 9.015, 6.444], [2.151, 9.54, 13.494]], "Si": [[2.994, 5.916, 12.033], [7.532, 12.562, 13.801], [6.966, 8.505, 9.234], [3.203, 9.211, 9.648], [8.577, 7.097, 5.604], [3.192, 5.69, 14.402], [4.598, 2.635, 13.03], [4.252, 7.539, 10.934], [3.817, 15.02, 5.065], [1.199, 2.926, 4.656], [2.079, 8.437, 7.722]], "Te": [[5.209, 8.79, 12.897], [9.911, 0.928, 14.941], [1.55, 0.496, 4.025], [0.005, 7.817, 4.593], [11.185, 11.149, 11.852], [0.73, 6.92, 11.454], [11.927, 7.551, 12.943], [9.399, 9.017, 14.883], [13.32, 6.817, 8.298], [8.082, 6.058, 12.229], [3.327, 11.532, 0.027], [2.828, 3.162, 14.773], [14.509, 10.641, 14.122], [0.866, 4.092, 2.442], [7.279, 13.204, 7.439], [4.684, 2.663, 2.653], [1.378, 14.592, 10.582], [5.648, 6.349, 9.154], [7.43, 4.926, 6.081], [4.876, 1.449, 8.564], [13.258, 0.168, 13.514], [14.297, 4.153, 14.072], [1.554, 7.183, 0.426], [5.524, 6.305, 0.179], [12.777, 6.722, 1.114], [3.526, 3.699, 10.943], [8.857, 8.733, 7.537], [11.129, 2.652, 7.605], [3.768, 9.682, 3.913], [8.276, 1.034, 4.84], [5.271, 10.301, 8.588], [5.007, 13.644, 3.281], [3.069, 4.017, 6.04], [3.058, 13.444, 6.905], [14.365, 3.518, 6.103], [7.416, 8.292, 3.659], [11.699, 11.895, 7.987], [0.755, 11.776, 3.125], [10.984, 6.577, 5.102], [9.717, 14.437, 10.712], [6.563, 11.974, 11.583]]}}, "run_times": ["melt and quench on a learned NEP in LAMMPS, and an anneal on PET-MAD-S 1.6, 6 runs (98 to 102 atoms): 1,244 to 1,306 s each on 4 vCPUs (AMD EPYC).", "r²SCAN+rVV10 relaxation in VASP, 6 runs (98 to 102 atoms): 527 to 1,516 s each on 16 vCPUs (AMD EPYC).", "r²SCAN response to a field in VASP (98 atoms): 13,899 s on 16 vCPUs (AMD EPYC).", "r²SCAN+rVV10 elastic constants in VASP, 6 runs (98 to 102 atoms): 1,017 to 1,849 s each on 16 vCPUs (AMD EPYC).", "HSE06 levels in VASP, 4 runs (98 to 102 atoms): 159 to 242 s each on 16 vCPUs (AMD EPYC).", "r²SCAN optical spectrum in VASP, 4 runs (98 to 102 atoms): 615 to 1,364 s each on 16 vCPUs (AMD EPYC).", "r²SCAN response to a field in VASP, with no result, 3 runs: 116 to 132 s each on 16 vCPUs (AMD EPYC)."]}